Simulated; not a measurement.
{"formula": "Ba2CuCr2F14", "space_group": "C2/c", "property": "band gap", "method": {"name": "HSE06, without phonons or spin–orbit coupling", "program": "dft", "known_error": "In our tests on 44 magnetic insulators of 3d metals, HSE06 missed the measured gap, mostly an edge of absorption, by 0.7 eV on average, and was usually too wide."}, "notes": ["The least direct gap is taken within one spin.", "HSE06's band edges were sought on its k-mesh, at points where the ground state's bands lie at or near their edges, and where its own levels pointed to a narrower gap. So a place that symmetry doesn't fix is usually taken from those bands, and is only rough.", "HSE06 can hold up moments and open a false gap in a compound that is really a metal, as many with one d electron or a mixed valence are.", "Coordinates of k are in the reciprocal axes of the conventional cell.", "The remaining notes are on the crystal's structure and ground state.", "r²SCAN+U can choose the wrong magnetic order, or give one to a crystal that really has none."], "caution": "The crystal's structure or ground state is in some doubt; see the notes after the results.", "values": {"band_gap_eV": 2.09, "gap_type": "indirect, but nearly direct", "valence_top_at": "Γ", "conduction_bottom_at": "near k = (1, 0.29, 0)", "least_direct_gap_eV": 2.12, "least_direct_gap_at": "zone-boundary point k = (1, 0, 0)", "sizes_of_the_largest_moments_within_atomic_spheres_μB": {"Cr": 1.62, "Cu": 0.81}}, "structure": {"cell": {"a": 13.954, "b": 5.148, "c": 14.953, "beta": 91.46}, "sites": [["Ba", "8f", 0.1801, 0.4573, 0.1224], ["Cu", "4a", 0, 0, 0], ["Cr", "8f", 0.1218, 0.4919, 0.3769], ["F", "8f", 0.0034, 0.4476, 0.8383], ["F", "8f", 0.0667, 0.0498, 0.106], ["F", "8f", 0.0753, 0.3176, 0.4801], ["F", "8f", 0.1434, 0.2036, 0.3152], ["F", "8f", 0.1227, 0.2105, 0.9461], ["F", "8f", 0.1789, 0.3232, 0.7853], ["F", "8f", 0.2431, 0.45, 0.4303]], "relaxed_in": "r²SCAN+U (U = 1 eV on Cr)", "starting_structure": "a calculated one from the Materials Project"}, "ground_state": {"method": "r²SCAN+U", "program": "dft", "energy_above_hull_meV_per_atom": 41, "band_gap_eV": 0.4, "magnetic_order": "ferrimagnetic", "kind_of_order_is_decided_in_this_method": false}, "notes_on_the_results": {"notes": ["Both edges belong to the majority spin.", "The remaining notes are on the crystal's structure and ground state.", "The crystal's relaxation moved far from the starting structure.", "The magnetic order is undecided, since the lowest states are too close to rank with confidence."]}, "run_times": {"this_property": ["HSE06 single point with band energies (38 atoms, 12 k-points, bands at 5 k-points, spin-polarised): 1.7 min on 16 vCPUs (Intel Xeon 6975P-C)."]}}